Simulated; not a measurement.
{"formula": "CsRbMgBr4", "space_group": "P2_1/m", "property": "Bader charges", "method": {"name": "r²SCAN+rVV10, with Bader's analysis of the density", "program": "our DFT code", "known_error": "In our tests on over 100 crystals, our DFT code's and VASP's mean charges of an element differed by 0.01 e in the median, and by about 0.3 e at most, in perchlorates, where our DFT code's match a calculation with all the electrons."}, "notes": ["A Bader charge is not an oxidation state: in a salt it's usually smaller, and in an alloy it also counts how the atoms share the space.", "Our own script averages the atoms' charges, and gives any maximum of the density on a bond between two like atoms of a non-metal or metalloid to those atoms.", "The remaining notes are on the crystal's structure and ground state.", "The gap of a halide in r²SCAN+rVV10 is typically 25 to 35% too narrow, by our tests."], "structure": {"cell": {"a": 7.005, "b": 7.587, "c": 10.34, "beta": 111.6}, "sites": [["Cs", "2e", 0.1643, 0.25, 0.4038], ["Rb", "2e", 0.3105, 0.25, 0.9728], ["Mg", "2e", 0.6804, 0.25, 0.7807], ["Br", "2e", 0.8588, 0.25, 0.0395], ["Br", "2e", 0.9176, 0.25, 0.655], ["Br", "4f", 0.5473, 0.4898, 0.2775]], "relaxed_in": "r²SCAN+rVV10", "starting_structure": "a calculated one from the Alexandria database"}, "values": {"mean_charges_e": {"Cs": 0.86, "Rb": 0.85, "Mg": 1.68, "Br": -0.85}, "mean_basin_volumes_Å3": {"Cs": 40.5, "Rb": 28.9, "Mg": 6.2, "Br": 45.0}}, "ground_state": {"method": "r²SCAN+rVV10", "program": "our DFT code", "energy_above_hull_meV_per_atom": 31, "magnetic_order": "none"}, "run_times": {"this_property": ["Our DFT code, r²SCAN+rVV10 single point with Bader charges (14 atoms, 72 k-points): 16 s on 16 vCPUs (Intel Xeon)."]}}